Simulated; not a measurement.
{"formula": "BaPtSn2Ge", "space_group": "I4mm", "property": "relaxed structure and formation energy", "method": {"name": "r²SCAN", "program": "dft", "known_error": "On alloys and other crystals with few anions or none in our tests, it missed measured formation enthalpies by 0.05 eV per atom and volumes by 1.5% on average. Its competing phases and elements may have used one too. Put on one zero, their energies agreed within 0.13 meV per atom in nine of ten, but about one magnetic run in fifty ended in another state."}, "notes": ["A learned potential took the relaxation's first steps, and DFT finished it. No distortion of lower symmetry was looked for, except any that an order of spins or orbitals brings, so the crystal may be unstable against one.", "The values with spin–orbit coupling rest on a further run, with no atom moved. All the others leave it out.", "The hull is built from a list of measured and predicted phases of these elements, in the same method. Most of those were relaxed by a learned potential and then loosely by DFT, which in a few left the potential's cell as it was.", "In our tests the cohesive energies of 22 transition metals missed by 0.4 eV per atom on average, and a compound carries its elements' errors in proportion.", "The states at the Fermi level are averaged over about 0.1 eV.", "The formation energy is relative to bcc Ba, fcc Pt, grey Sn and diamond Ge.", "Our list of phases has no other structure of this formula, so none was compared.", "r²SCAN puts grey tin, the reference for Sn, about 0.1 eV per atom too far below white tin, the metal (against the real difference in Mehl et al., arXiv:2010.07168). So a metal's formation energy can be about 0.1 eV too high for each Sn atom, as our fit to measured intermetallics also finds, with a wide scatter. That changes its energy above the hull only where elemental Sn is a competing phase."], "structure": {"cell": {"a": 4.81, "c": 10.888}, "sites": [["Ba", "2a", 0, 0, 0], ["Pt", "2a", 0, 0, 0.3568], ["Sn", "4b", 0, 0.5, 0.2434], ["Ge", "2a", 0, 0, 0.5838]], "relaxed_in": "r²SCAN", "before_relaxation": {"source": "a calculated one from the Open Quantum Materials Database", "space_group": "I4mm", "cell": {"a": 4.847, "c": 10.981}, "sites": [["Ba", "2a", 0, 0, 0], ["Pt", "2a", 0, 0, 0.3596], ["Sn", "4b", 0, 0.5, 0.2445], ["Ge", "2a", 0, 0, 0.5863]]}}, "values": {"formation_energy_eV_per_atom": -0.714, "energy_above_hull_meV_per_atom": 1, "cohesive_energy_eV_per_atom": 4.34, "band_gap_eV": 0.0, "states_at_fermi_level_per_eV_per_atom": 0.29, "unenhanced_sommerfeld_coefficient_mJ_per_K2_per_mol_of_atoms": 0.68, "density_g_per_cm3": 8.47, "volume_Å3_per_atom": 25.19, "magnetic_order": "none", "formation_energy_with_spin_orbit_eV_per_atom": -0.704, "band_gap_with_spin_orbit_eV": 0.0, "states_at_fermi_level_with_spin_orbit_per_eV_per_atom": 0.28, "dimensions_of_bonding": 3, "is_polar": true, "nearest_neighbours_Å": {"Pt–Ge": 2.47, "Pt–Sn": 2.7, "Ba–Ge": 3.52}, "neighbours": {"Ba": "4 Ge at 3.52 Å, 8 Sn (4 at 3.58 and 4 at 3.69 Å) and 4 Pt at 3.74 Å", "Pt": "1 Ge at 2.47 Å, 4 Sn at 2.70 Å and 4 Ba at 3.74 Å", "Sn": "2 Pt at 2.70 Å, 2 Ge at 2.97 Å, 4 Sn at 3.40 Å and 4 Ba (2 at 3.58 and 2 at 3.69 Å) [distorted cuboctahedron]", "Ge": "1 Pt at 2.47 Å, 4 Sn at 2.97 Å and 4 Ba at 3.52 Å"}, "lowest_mixture_of_other_formulas": [{"formula": "BaPtSn3", "space_group": "I4mm", "share_of_atoms": 0.667, "formation_energy_eV_per_atom": -0.734, "structure_is_from": "the Materials Project"}, {"formula": "BaPtGe3", "space_group": "I4mm", "share_of_atoms": 0.333, "formation_energy_eV_per_atom": -0.676, "structure_is_from": "the Materials Project"}], "energy_above_that_mixture_meV_per_atom": 1}, "notes_on_the_results": {"notes": ["The relaxed crystal is itself among the listed phases, one from OQMD.", "No moments survive from a start with parallel spins."]}, "run_times": {"relaxation_and_ground_state": ["The learned potential PET-MAD, first guess at the structure, which DFT may not use (5 atoms): 9 s on 4 vCPUs (Intel Xeon).", "r²SCAN single point, 4 runs (5 atoms): from 8 s (256 k-points, light settings) to 20 s (800 k-points) on 4 vCPUs (AMD EPYC), summing to 52 s.", "r²SCAN relaxation (5 atoms, 288 k-points, 5 steps): 16 s on 4 vCPUs (AMD EPYC).", "r²SCAN single point with band energies (5 atoms, 400 k-points, bands at 153 k-points): 29 s on 4 vCPUs (AMD EPYC).", "r²SCAN single point with density of states (5 atoms, 147 k-points, 1,176-point k-mesh for the density of states): 16 s on 4 vCPUs (AMD EPYC).", "r²SCAN+SOC single point with density of states (5 atoms, 147 k-points, 1,176-point k-mesh for the density of states): 18 s on 16 vCPUs (AMD EPYC).", "Together these used 13 vCPU-minutes."]}}